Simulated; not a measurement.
{"material": "amorphous Nb₅₈Si₄₂ oxide", "nominal_atomic_percent": {"Nb": 17.63, "O": 69.6, "Si": 12.77}, "how_its_cells_were_made": "The learned potential PET-MAD-S 1.6 cooled 6 melts of about 102 atoms (starting temperature 3700 to 4400 K) at 82 to 97 K/ps, with its pressure corrected to DFT's, to 45% of their starting temperature, and then to 300 K in a few ps. VASP, in r²SCAN+rVV10 without spin, then relaxed each glass's atoms and volume at 0 K. Springs kept the hot anions from pairing. So fast a quench leaves more disorder than a real glass has, and the composition may really crystallise or unmix.", "cell": "Number 4 of 6. One cell's values scatter about the glass's.", "atoms_in_the_cell": {"Nb": 18, "O": 71, "Si": 13}, "structure": {"method": "A learned potential's quench, last relaxed in r²SCAN+rVV10 by our DFT code.", "cubic_cell_side_angstrom": 11.919, "positions_angstrom": {"Nb": [[2.16, 9.58, 8.67], [6.14, 4.99, 8.76], [9.5, 11.71, 7.29], [2.68, 0.09, 2.43], [4.5, 9.1, 3.52], [4.06, 7.14, 6.7], [4.06, 0.64, 11.49], [1.54, 5.38, 11.12], [6.08, 7.36, 11.86], [0.44, 0.01, 5.17], [5.57, 9.71, 9.97], [7.26, 10.45, 4.95], [9.71, 8.44, 4.09], [7.49, 8.01, 7.41], [6.45, 0.05, 2.4], [11.03, 8.24, 7.45], [2.92, 8.88, 0.32], [4.72, 4.08, 0.21]], "O": [[10.91, 7.68, 0.1], [1.52, 11.37, 8.48], [2.39, 0.57, 10.59], [1.08, 11.58, 1.57], [9.46, 1.05, 8.72], [11.78, 6.51, 7.18], [8.77, 9.95, 3.68], [5.68, 8.08, 6.74], [7.72, 4.67, 2.73], [5.56, 3.89, 7.28], [11.74, 0.94, 10.0], [9.41, 7.79, 8.13], [10.89, 10.16, 1.12], [9.62, 5.8, 1.41], [8.71, 6.89, 3.66], [6.19, 10.14, 2.77], [7.92, 4.27, 9.27], [6.64, 9.18, 11.5], [0.41, 8.71, 8.68], [0.94, 1.53, 6.24], [4.44, 8.36, 11.0], [3.34, 10.66, 0.66], [3.16, 2.95, 6.58], [10.11, 3.08, 10.3], [6.63, 2.32, 2.73], [10.87, 8.56, 5.55], [4.21, 8.32, 1.76], [10.36, 10.23, 7.77], [3.11, 1.34, 1.16], [4.0, 7.81, 4.69], [5.53, 9.94, 5.1], [2.14, 9.45, 10.49], [1.1, 10.55, 5.99], [2.25, 6.96, 11.51], [2.59, 8.07, 7.32], [1.71, 2.15, 8.64], [6.65, 6.61, 10.36], [5.53, 0.24, 0.85], [11.48, 11.06, 3.62], [4.44, 3.49, 2.08], [1.77, 0.77, 3.87], [5.18, 4.43, 10.19], [5.24, 11.49, 10.28], [0.78, 4.03, 7.04], [11.88, 5.24, 0.22], [8.14, 0.16, 1.6], [3.19, 10.34, 3.42], [10.67, 0.84, 1.76], [10.42, 4.66, 8.32], [3.89, 5.39, 5.88], [7.82, 11.15, 6.67], [7.31, 6.23, 7.61], [7.17, 0.23, 4.28], [7.26, 6.99, 1.43], [4.65, 0.96, 3.25], [4.7, 6.26, 8.25], [6.96, 9.29, 8.75], [0.91, 5.31, 9.33], [4.81, 5.92, 0.43], [4.66, 2.28, 11.15], [4.08, 9.62, 8.72], [8.14, 8.62, 5.71], [6.62, 3.77, 0.5], [9.45, 0.83, 11.35], [8.86, 2.66, 1.34], [10.48, 0.35, 5.86], [2.74, 4.13, 11.68], [10.96, 8.16, 2.71], [4.97, 3.23, 4.71], [1.21, 8.73, 1.23], [9.72, 5.66, 10.68]], "Si": [[5.05, 2.55, 3.25], [0.01, 5.11, 7.96], [11.47, 11.38, 2.04], [4.41, 3.87, 6.11], [1.66, 2.67, 7.1], [1.33, 0.78, 9.42], [10.22, 1.49, 10.09], [10.49, 6.1, 0.1], [8.31, 6.11, 2.29], [11.51, 8.66, 1.25], [9.48, 4.43, 9.63], [9.28, 1.13, 1.0], [7.49, 3.38, 1.78]]}}, "density": {"method": "The volume that VASP's r²SCAN+rVV10 gave after the learned potential's quench.", "known_error": "It was 4% from the measured density (root mean square) in 45 oxide glasses and dense films.", "caution": "Some of these results are doubtful; see the notes after them.", "g_per_cm3": 3.11, "notes_on_the_results": {"caution": ["In this cell, 9.2% of the volume lies over 2.2 Å from any atom, where another cell of this glass has 1%. Such holes can put the density, the conductivity and the dielectric constants far under a dense film's."]}}, "thermal_conductivity": {"method": "Calculated by the harmonic theory of Allen and Feldman, in r²SCAN+rVV10 without spin, by our plane-wave PAW DFT code. That relaxed the cell's atoms again at its volume, to 0.003 eV/Å, and found its force constants by perturbation theory, at 500 eV and Γ. They were interpolated to 4×4×4 wavevectors, with the long-ranged forces of the Born charges. A mode's diffusivity sums its couplings to the others by the heat flux, and we gave that sum's delta function a Gaussian's standard deviation of 1.2 meV, which is four spacings of the lower half of the modes. The modes have Bose–Einstein statistics, and the structure is frozen at every temperature. Anharmonicity, the long free paths of sound waves, any electrons' heat and a film's interfaces are left out.", "known_error": "It usually reads low, and it failed its check on films. For about 55 bulk oxide glasses at room temperature, it gave a median 0.8 of the measured value, and 0.65 to 1.1 for eight in ten. About a quarter of those were measured as diffusivities, which we multiplied by our own heat capacities. For 19 oxide and nitride films the median was 0.8 too, but that range was 0.5 to 1.6, and it predicted the changes between one laboratory's films no better than assuming none. In–Zn and In–Ga–Zn oxides read 0.45 to 0.75, and no oxide of Hf or Zr could be checked. Other temperatures are nearly unchecked, and the cold values can be much lower still, as Si₃N₄'s was at 100 K.", "at_300_k_w_per_m_k": 0.687, "along_x_y_and_z_at_300_k_w_per_m_k": [0.701, 0.645, 0.715], "by_temperature_w_per_m_k": {"100 K": 0.378, "150 K": 0.499, "200 K": 0.581, "250 K": 0.641, "300 K": 0.687, "400 K": 0.75, "500 K": 0.789, "600 K": 0.814}}, "dielectric_response": {"method": "Perturbation theory in r²SCAN+rVV10 by our DFT code, on a shifted 2×2×2 mesh, with the ions' part from the harmonic modes at Γ. One soft mode can dominate that part in a cell.", "known_error": "These weren't themselves checked against measurements. In 356 oxide cells both constants were a median 2% above those of a method in VASP, whose static constant erred by about 25% against measured oxides. That one was 1.6 to 1.8 times too high for five of nine films with much La or Zr, and only 0.4 to 0.6 of the four highest measured constants, those of Nb₂O₅, SrTa₂O₆, LaLuO₃ and a bismuth borate.", "electronic_dielectric_constant": 3.13, "static_dielectric_constant": 11.4, "mean_born_charges_e": {"Nb": 5.54, "O": -2.1, "Si": 3.79}}, "run_times": ["r²SCAN+rVV10 relaxation, perturbation theory with a field and Allen–Feldman sums in our DFT code (102 atoms): 1,349 s on 16 vCPUs (AMD EPYC)."]}